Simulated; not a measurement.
{"formula": "GeB4O7", "space_group": "Pmn2_1", "property": "refractive index and optical absorption", "method": {"name": "r²SCAN by independent particles, moved to HSE06's gap, without excitons, local fields, phonons or spin–orbit coupling", "program": "dft", "known_error": "In our tests on 54 crystals with direct gaps over 1.2 eV, it missed the refractive index measured below the gap by 3% on average, while Abbe numbers were about a quarter too high, and absorption near the edge was often only half the measured."}, "notes": ["Coordinates of k are in the reciprocal axes of the conventional cell.", "The remaining notes are on the crystal's structure and ground state.", "The gap in r²SCAN is typically 20 to 30% too narrow, by our tests."], "values": {"refractive_index_at_long_wavelengths": 1.85, "electronic_permittivity": 3.41, "refractive_index_at_589_nm": 1.87, "refractive_index_at_589_nm_by_polarisation": {"along a": 1.89, "along b": 1.88, "along c": 1.85}, "birefringence_at_long_wavelengths": 0.039, "birefringence_at_589_nm": 0.044, "abbe_number": 50, "onset_of_direct_absorption_at_1_per_μm_eV": 6.26, "onset_above_band_gap_eV": 0.65, "onset_of_direct_absorption_at_10_per_μm_eV": 6.39, "direct_absorption_at_589_nm_per_μm": 0, "efficiency_of_an_ideal_solar_cell_0.5_μm_thick_by_direct_absorption_percent": 0.0}, "structure": {"cell": {"a": 10.705, "b": 4.404, "c": 4.212}, "sites": [["Ge", "2a", 0, 0.1745, 0], ["B", "4b", 0.1227, 0.6724, 0.3801], ["B", "4b", 0.2496, 0.8264, 0.8468], ["O", "2a", 0, 0.7861, 0.2727], ["O", "4b", 0.135, 0.3509, 0.2941], ["O", "4b", 0.1413, 0.7128, 0.7086], ["O", "4b", 0.2215, 0.8655, 0.2027]], "relaxed_in": "r²SCAN", "starting_structure": "a calculated one from the Alexandria database"}, "ground_state": {"method": "r²SCAN", "program": "dft", "energy_above_hull_meV_per_atom": 33, "magnetic_order": "none"}, "notes_on_the_results": {"notes": ["Every transition is moved up by 0.86 eV, which makes the least direct gap 6.26 eV, as in HSE06. The band gap in HSE06 is 5.61 eV, and without phonons nothing is absorbed between the two.", "The transition across r²SCAN's least direct gap, at a point near k = (0, 0.19, 0.09), is weak: its Kane energy 2|p|²/m is 0.70 eV, as a mean over polarisations (2.1 along a, 0.00 along b and 0.00 along c). The first transition at that point whose mean Kane energy is 1 eV or more lies 0.91 eV higher.", "Some polarisation reaches 1 per μm at 6.26 eV, and at 6.55 eV all of them do, a spread of 0.28 eV. By axis, it is first reached at 6.26 eV along a, 6.36 eV along b and 6.55 eV along c.", "Up to 13 eV, the mean ε₂, smoothed, has peaks of 4.5 at 7.0 eV, 3.8 at 7.6 eV, 2.6 at 9.3 eV and 2.8 at 12.5 eV.", "The onsets share the error of HSE06's gap. In our tests on crystals other than halides to which it gave 4 to 6 eV, HSE06 missed 14 measured band gaps by 0.4 eV on average, nearly always too narrow, and 28 edges of absorption by as much, either way."]}, "run_times": {"this_property": ["HSE06 single point with band energies (24 atoms, 36 k-points, bands at 5 k-points): 26 s on 16 vCPUs (AMD EPYC).", "r²SCAN single point with independent-particle optics, 2 runs (24 atoms, 80 k-points): 26 s (1 k-point for the optics, 38 empty bands) and 5.5 min (53 empty bands) on 4 vCPUs (AMD EPYC).", "Together these used 31 vCPU-minutes."]}}